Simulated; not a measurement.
{"material": "Im-3m V(100) on P6₃/mmc Tm(0001)", "family": "joints between two conductors", "design": {"substrate": "Tm", "film": "V", "fit": 1}, "method": "One abrupt interface between two stoichiometric slabs in vacuum, at 0 K, with the film strained to the substrate. Each crystal was relaxed beforehand in r²SCAN+rVV10 in VASP. The learned potential PET-MAD ranked its faces and endings, and with D3 chose the arrangement, and but for a ferromagnet set the film's thinning and inner displacements and each slab's far face, which DFT holds as they are. r²SCAN+rVV10 in our DFT code (PAW, 480 eV, dipole correction) relaxed up to 6 Å on each side of the interface, and the same atoms of each slab alone, for up to three pairs of endings. The values are those of the pair with the highest work of separation less what its two cuts cost in the potential.", "check_against_measurements": {"summary": "The works were compared with published values for 30 pairs. The 6 pairs of solid elements, whose values rest on estimated surface energies, were 0.27 J/m² off (root mean square), but the 24 of a metal on a carbide, nitride or boride, mostly measured as liquid drops and then raised by 28% (the median by which the solid metals' calculated surface energies exceed their liquids' measured surface tensions), were 1.3 J/m² too high on average, and their differences hardly beat predicting none (1.15 against 1.26 J/m²). The work functions of 41 faces, nearly all of elements, were 0.31 eV off, and 0.11 eV too low on average. Works between other compounds, and the distance, are unchecked. About a fifth of the library was added after this comparison: most of its magnets, ordered alloys and semimetals, every crystal of over 24 atoms, and those with Pr, Nd or a noble gas.", "properties": {"work of separation": {"bar": "missed, with an error in a change of 1.18 J/m², against a bar of 0.45 and 1.44 for predicting no change", "least_change_taken_as_resolved": "1.45 J/m²"}, "contact potential": {"bar": "missed, with an error in a change of 0.41 eV, against a bar of 0.30 and 0.82 for predicting no change", "least_change_taken_as_resolved": "0.45 eV"}}}, "known_limit": "Where our DFT code holds a lanthanide's 4f shell in the core, it uses pslibrary's PAW files with an added f projector. That projector was set by agreement with VASP, so a repeat in VASP isn't wholly independent.", "warnings": ["The 4f electrons of Tm are held in the core, as for a trivalent atom.", "Nothing tests whether the two crystals would react, or whether this interface could be grown. Other faces, endings or oxygen contents can give very different values."], "substrate": {"formula": "Tm", "space_group": "P6_3/mmc", "lattice_lengths_A": [3.548, 3.548, 5.491], "face": "(0001)", "cells_in_the_ending": 1, "outer_planes_before_relaxing": "Tm, Tm at 2.7 Å", "bare_work_function_eV": 3.43}, "film": {"formula": "V", "space_group": "Im-3m", "lattice_lengths_A": [2.979, 2.979, 2.979], "face": "(100)", "cells_in_the_ending": 1, "outer_planes_before_relaxing": "V, V at 1.5 Å, V at 3.0 Å", "bare_work_function_eV": 3.79}, "fit": "6 cells of V(100) on 5 of Tm(0001), with [010] along [1-100], in 54.5 Å² and 73 atoms; the film is strained by +3.1% and −0.8% in the plane and −1.1% along its normal", "values": {"work_of_separation_J_per_m2": 3.1, "shortest_distance_across_A": 2.79, "contact_potential_eV": 0.36}, "standard_errors": {}, "definitions": {"work_of_separation_J_per_m2": "The energy to part the interface into two relaxed slabs, with the film still strained.", "shortest_distance_across_A": "The shortest distance between an atom of the substrate and one of the film.", "contact_potential_eV": "The film's work function less the substrate's, on the bare faces that join."}, "search": ["the learned potential PET-MAD, with D3's dispersion, relaxed 32 placings, and has a work of separation of 3.08 J/m² for this one", "Tm ends, before relaxing and in one cell of its face, in Tm, Tm at 2.7 Å", "the potential has no spin, and was given Y in place of Tm"], "other_endings": [], "bonding": "shortest distance across 2.79 Å (V–Tm, the film's atom first); contacts within 1.17 times their covalent radii and 0.7 Å of both atoms' shortest: V–Tm 31.2 per nm² at 2.79–3.53 Å", "structure": {"cell_A": [[0.0, 6.145, 0.0], [-8.87, -3.073, 0.0], [0.0, 0.0, 38.4]], "symbols": "Tm Tm Tm Tm Tm Tm Tm Tm Tm Tm Tm Tm Tm Tm Tm Tm Tm Tm Tm Tm Tm Tm Tm Tm Tm V V V V V V V V V V V V V V V V V V V V V V V V V V V V V V V V V V V V V V V V V V V V V V V V", "substrate_atoms": 25, "positions_from_the_learned_potential_A": [[-5.32, 1.01, 7.24], [-7.1, 2.05, 10.02], [-5.32, 1.02, 12.92], [-7.09, 2.05, 15.84], [-5.19, 1.04, 18.83], [-1.77, 1.01, 7.24], [-3.55, 2.05, 10.02], [-1.77, 1.02, 12.92], [-3.55, 2.06, 15.81], [-1.67, 1.03, 18.66], [-3.55, 4.08, 7.24], [-5.32, -1.03, 10.02], [-3.55, 4.1, 12.92], [-5.32, -1.01, 15.82], [-3.63, 4.1, 18.81], [-7.1, -2.06, 7.24], [-8.87, -1.03, 10.02], [-7.1, -2.05, 12.92], [-8.85, -1.01, 15.78], [-7.15, -2.0, 18.82], [-8.87, 1.01, 7.24], [-1.77, 5.12, 10.02], [0.0, 4.1, 12.92], [-1.77, 5.1, 15.8], [-0.04, 4.08, 18.81], [-4.3, 3.98, 31.16], [-2.82, -0.63, 29.85], [-4.3, 3.98, 28.36], [-2.82, 2.45, 26.86], [-4.31, 3.99, 25.44], [-2.86, 2.47, 23.94], [-4.23, 3.99, 22.49], [-3.03, 2.28, 21.05], [-4.3, 0.91, 31.16], [-2.82, 2.45, 29.85], [-4.3, 0.91, 28.36], [-2.82, -0.62, 26.86], [-4.3, 0.91, 25.44], [-2.8, -0.63, 23.95], [-4.36, 0.91, 22.49], [-2.68, -0.42, 21.09], [-7.26, -2.17, 31.16], [-5.78, -0.63, 29.85], [-7.26, -2.16, 28.36], [-5.78, 2.45, 26.86], [-7.26, -2.17, 25.43], [-5.81, 2.43, 23.95], [-7.25, -2.15, 22.46], [-5.85, 2.61, 21.14], [-7.26, 0.91, 31.16], [-5.78, 2.45, 29.85], [-7.26, 0.91, 28.36], [-5.78, -0.62, 26.86], [-7.26, 0.9, 25.4], [-5.78, -0.62, 23.91], [-7.28, 0.83, 22.28], [-5.51, -0.82, 21.08], [-1.35, 0.91, 31.16], [-8.73, -0.63, 29.85], [-1.34, 0.91, 28.36], [-8.73, 2.45, 26.86], [-1.33, 0.91, 25.44], [-8.72, 2.4, 23.94], [-1.39, 0.91, 22.56], [-8.7, 2.61, 21.13], [-1.35, 3.98, 31.16], [-8.73, 2.45, 29.85], [-1.34, 3.98, 28.36], [-8.73, -0.62, 26.86], [-1.34, 3.98, 25.41], [-8.74, -0.62, 23.88], [-1.34, 3.97, 22.36], [-0.11, 2.19, 21.05]], "relaxed_positions_A": [[-5.32, 1.01, 7.24], [-7.1, 2.05, 10.02], [-5.32, 1.02, 12.92], [-7.1, 2.08, 15.73], [-5.18, 1.03, 18.59], [-1.77, 1.01, 7.24], [-3.55, 2.05, 10.02], [-1.77, 1.02, 12.92], [-3.55, 2.06, 15.64], [-1.71, 1.04, 18.33], [-3.55, 4.08, 7.24], [-5.32, -1.03, 10.02], [-3.55, 4.1, 12.92], [-5.33, -1.0, 15.73], [-3.62, 4.07, 18.55], [-7.1, -2.06, 7.24], [-8.87, -1.03, 10.02], [-7.1, -2.05, 12.92], [-8.83, -0.99, 15.66], [-7.17, -1.98, 18.67], [-8.87, 1.01, 7.24], [-1.77, 5.12, 10.02], [0.0, 4.1, 12.92], [-1.78, 5.1, 15.67], [-0.08, 4.1, 18.63], [-4.27, 3.98, 30.88], [-2.79, -0.63, 29.57], [-4.27, 3.98, 28.09], [-2.79, 2.45, 26.58], [-4.28, 3.98, 25.15], [-2.84, 2.49, 23.65], [-4.21, 3.97, 22.19], [-3.08, 2.18, 20.71], [-4.27, 0.91, 30.88], [-2.79, 2.44, 29.57], [-4.27, 0.91, 28.09], [-2.79, -0.62, 26.58], [-4.27, 0.92, 25.14], [-2.79, -0.66, 23.67], [-4.36, 0.89, 22.21], [-2.64, -0.44, 20.77], [-7.23, -2.17, 30.88], [-5.75, -0.63, 29.57], [-7.23, -2.16, 28.09], [-5.75, 2.45, 26.58], [-7.23, -2.16, 25.13], [-5.79, 2.42, 23.66], [-7.24, -2.17, 22.17], [-5.82, 2.59, 20.89], [-7.23, 0.91, 30.88], [-5.75, 2.44, 29.57], [-7.23, 0.91, 28.09], [-5.75, -0.62, 26.58], [-7.23, 0.9, 25.11], [-5.77, -0.62, 23.61], [-7.28, 0.8, 22.02], [-5.42, -0.86, 20.78], [-1.32, 0.91, 30.88], [-8.71, -0.63, 29.57], [-1.31, 0.91, 28.09], [-8.7, 2.45, 26.58], [-1.31, 0.91, 25.17], [-8.69, 2.37, 23.67], [-1.38, 0.89, 22.29], [-8.75, 2.63, 20.91], [-1.32, 3.98, 30.88], [-8.71, 2.44, 29.57], [-1.31, 3.98, 28.09], [-8.7, -0.62, 26.58], [-1.32, 3.99, 25.12], [-8.71, -0.59, 23.6], [-1.35, 3.97, 22.11], [-0.24, 2.16, 20.76]], "largest_force_eV_per_A": 0.028}, "run_times": ["structure search with the learned potential PET-MAD and D3 (73 atoms): 129 s on 16 vCPUs (AMD EPYC).", "r²SCAN+rVV10 relaxation of a slab in our DFT code, 3 runs (25 to 73 atoms): 44 to 487 s each on 16 vCPUs (AMD EPYC, Intel Xeon).", "r²SCAN+rVV10 single point of a slab in our DFT code, 3 runs (25 to 73 atoms): 40 to 175 s each on 16 vCPUs (AMD EPYC)."]}